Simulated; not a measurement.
{"formula": "La2As4O9", "space_group": "P-1", "property": "point defect", "of": {"defect": "As vacancy", "site": ["As", "2i", 0.2548, 0.4228, 0.7125]}, "method": {"name": "r²SCAN supercell at one k-point, searched from several starting structures in PBEsol, corrected for its size, and set against HSE06's band edges", "program": "VASP 6.6.1, with our DFT code for the band edges and the permittivity, and pydefect 0.10.1 for the correction"}, "notes": ["Each charge's spin was chosen at a k-point that splits degenerate levels, and in PBEsol unless another came close there, so a higher one may be the true one. Only the nearest neighbours are listed, so longer bonds may be left out.", "The remaining notes are on the crystal's structure and ground state.", "The gap in r²SCAN is typically 20 to 30% too narrow, by our tests."], "caution": "Some of these results are doubtful; see the notes after them.", "values": {"stable_charges": null, "transition_levels": null, "formation_energy_with_fermi_level_at_valence_band_top_eV": null, "formation_energy_with_fermi_level_in_mid_gap_eV": null}, "structure": {"cell": {"a": 7.022, "b": 7.819, "c": 9.796, "alpha": 96.16, "beta": 104.29, "gamma": 104.54}, "sites": [["La", "2i", 0.2165, 0.0326, 0.4014], ["La", "2i", 0.2465, 0.557, 0.3801], ["As", "2i", 0.1723, 0.2794, 0.0606], ["As", "2i", 0.2548, 0.4228, 0.7125], ["As", "2i", 0.3083, 0.8464, 0.7041], ["As", "2i", 0.3177, 0.7373, 0.0811], ["O", "2i", 0.0104, 0.279, 0.6725], ["O", "2i", 0.1028, 0.8073, -0.0117], ["O", "2i", 0.1273, 0.9484, 0.6279], ["O", "2i", 0.1456, 0.6038, 0.6434], ["O", "2i", 0.1816, 0.5162, 0.1109], ["O", "2i", 0.2227, 0.253, 0.2385], ["O", "2i", 0.3424, 0.369, 0.5624], ["O", "2i", 0.3569, 0.8329, 0.2565], ["O", "2i", 0.4087, 0.8344, 0.5539]], "relaxed_in": "r²SCAN", "starting_structure": "a guess, made by putting other elements into another crystal's structure, and relaxing or resizing it with learned potentials"}, "ground_state": {"method": "r²SCAN", "program": "our DFT code", "energy_above_hull_meV_per_atom": 4, "magnetic_order": "none"}, "notes_on_the_results": {"notes": ["Charges from +3 to −3 were calculated, in a supercell of 90 atoms whose images lie 11.3 Å apart. There, at one mean-value k-point, away from Γ, VASP relaxed 43 defect structures with PBEsol, and then, with r²SCAN, the best at each charge that the defect held. A relaxation stops, often at its first step in the second functional, once it is predicted to gain under 4 meV more in the first or 8 meV in the second, and that gain is counted. One that runs out of steps may have up to 50 meV left. The size correction (after Kumagai and Oba) uses a static permittivity taken as 10.0 to 16.6 by axis. In our DFT code's perturbation theory with r²SCAN a polar vibration is too near zero in frequency to fix the permittivity, and that vibration is taken as real and very soft. Of three sites it is on the one that is lowest at a charge of −3, by 0.46 and 0.74 eV in PBEsol. Its other charges were started only there, and on another site its levels may differ. Of the four sites that As has, only three were calculated.", "The band edges are HSE06's, by our DFT code, 4.7 eV apart. Aligned by the mean electrostatic potential, HSE06's valence-band top lies 0.47 eV below r²SCAN's, and its conduction-band bottom 0.33 eV above r²SCAN's, whose gap is 3.86 eV with the supercell's settings. Unless it is said below, a deep level stays put while those edges move, so its depth changes by that edge's shift.", "The defect's levels aren't settled, since at a charge of +1, 0 and −2 a run didn't finish or didn't settle.", "The study goes on without counting those runs of the defect, so none of the numbers below is settled. As the Fermi level rises through the gap, the defect's charge goes from +2 to +1, then 0, then −1, then −3. (+2/+1) lies 0.54 eV above the valence-band top and 4.12 eV below the conduction-band bottom. (+1/0) lies 0.57 eV above the valence-band top and 4.09 eV below the conduction-band bottom. (0/−1) lies 1.24 eV above the valence-band top and 3.42 eV below the conduction-band bottom. (−1/−3) lies 1.97 eV above the valence-band top and 2.70 eV below the conduction-band bottom. It takes more than one electron at once (negative U), and there the charge −2 lies 0.10 eV higher.", "At a charge of −3, its 3 nearest O (at first 1.72 to 1.88 Å away) move about 0.35 Å outwards. At a charge of −1, one O atom nearby moves 2.0 Å, and then has 1 O at 1.45 Å. At a charge of 0, with one unpaired electron and 94% of the atoms' spin on two O, one O atom nearby moves 2.3 Å, into the empty site, and then has 1 O at 1.33 Å. At a charge of +1, with two unpaired electrons and 90% of the atoms' spin on two O, one O atom nearby moves 1.5 Å, into the empty site, and then has 1 O at 1.24 Å, while one other O atom moves 0.8 Å towards the site. At a charge of +2, with one unpaired electron and 94% of the atoms' spin on three O, one O atom nearby moves 1.7 Å, into the empty site, and then has 2 O at 1.36 Å.", "Formation energy, not settled: 3.14 eV with the Fermi level in mid-gap (3.84 eV at the valence-band top and −3.86 eV at the conduction-band bottom), under the conditions of growth that favour the defect most, with a chemical potential, counted from the element at 0 K, of 0.00 eV for As, in equilibrium with elemental As. Where the energy is below zero, the defect would form until it had moved the Fermi level. These energies put the crystal 4 meV per atom above its competing phases of other formulas, which is within the functional's error, so it is taken as level with them, which narrows the chemical potentials' range or fixes them.", "At a charge of −1 the defect can capture an electron from the conduction-band bottom, which frees 2.60 eV. Its luminescence isn't settled, since with the atoms held the charge of −2 didn't stay on the defect, so these numbers are only for information. The atoms then rearrange, by 13.4 amu^½ Å in mass-weighted distance, and give 2.77 eV to phonons, which is more than that, so it gives off no light. Of that relaxation, 0.17 eV is the correction for the cell's size, mostly for the ions' polarisation beyond it. The motion and its forces are only those within the cell. An atom moves by 1.5 Å or more, so that distance is too long if a like site lies nearer. By the forces that set off that motion, the phonons' mean energy is 11 meV, and so the Huang–Rhys factor is 245. The two states' parabolas cross 0.00 eV up, which is the classical barrier to capture without light. Any error in HSE06's gap passes into these energies. This capture is at the level (−1/−2), 2.07 eV above the valence-band top and 2.60 eV below the conduction-band bottom. That isn't among the levels above, since the state at a charge of −2 misses being stable by 0.10 eV where it comes nearest. In that state, with one unpaired electron and 75% of the atoms' spin on one O, its 3 nearest O (at first 1.72 to 1.88 Å away) move about 0.35 Å outwards.", "At a charge of +1, 0, −1 and −2 at least one starting structure didn't settle, or rearranged the whole cell, and is left out. At a charge of −1 or above, the vacancy's holes can bond the anions around it in many ways. So further starting structures brought those anions together, or moved one towards the empty site. The most promising new structures, if any, were also relaxed in r²SCAN, and count where it finds them clearly lower. A still lower one isn't ruled out.", "The remaining notes are on the crystal's structure and ground state.", "Learned potentials relaxed some other structures of this formula and put them higher, and DFT didn't calculate them, so one may still be lower."], "on_the_method": {"known_error": "This sort of defect wasn't checked systematically, but donors' levels deeper than 0.1 eV were 0.4 eV from measured ones on average, and anion vacancies' 0.6 eV; formation energies were 0.5 eV off for Schottky and Frenkel pairs, nearly all in halides, and a like calculation of neutral oxygen vacancies was 0.8 eV off."}}, "run_times": {"this_property": ["Our DFT code, r²SCAN single point (30 atoms, 24 k-points): 8 s on 16 vCPUs (AMD EPYC).", "Our DFT code, HSE06 single point with band energies (30 atoms, 12 k-points, bands at 3 k-points): 4.8 min on 16 vCPUs (AMD EPYC).", "Our DFT code, r²SCAN single point with band energies (30 atoms, 48 k-points, bands at 4 k-points): 14 s on 16 vCPUs (AMD EPYC).", "Our DFT code, r²SCAN DFPT Γ-point phonons, permittivity and Born charges with their ground state (30 atoms, 24 k-points, further k-points of its own for the field's response): 1.9 min on 16 vCPUs (AMD EPYC).", "pydefect, finite-size charge corrections, 47 runs: 2 to 4 s each on 4 vCPUs, summing to 1.8 min.", "Its runs, timed or not, include those on the perfect crystal, and any on an element, but not those behind its hull of competing phases."]}}